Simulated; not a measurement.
{"formula": "Nb5GeB2", "space_group": "I4/mcm", "property": "optical response and colour of a metal", "method": {"name": "r²SCAN", "program": "dft", "known_error": "In our tests on 21 metals, its reflectance near 633 nm missed the measured one by 4 percentage points in the median, but by 19 to 28 in copper, TiN and AuAl₂, and in an earlier test by 38 in VN."}, "notes": ["The spectrum is that of independent particles, without local fields or spin–orbit coupling. The free electrons' damping isn't calculated, but taken as 0.1 eV. The transitions between bands are smeared by 0.1 eV, and their lifetimes, which would smooth peaks and dips, are left out.", "A reflectance is a flat surface's at normal incidence, and the colour is that of its mirror reflection in daylight. They and ε are means over polarisations. The film is free-standing and has that mean ε, and the sunlight is AM1.5G. The sphere is far smaller than the wavelength, and a value for a range is a mean over photon energy.", "The lowest plasmon is taken as the first energy at which ε₁ rises through zero with an ε₂ under 2, or under 5 if that zero is sharp. The strongest peak of energy loss can lie far higher. Over 8 eV ε₁ often grazes zero, so the plasmon can be many eV wide, and another zero could have counted. Its energy hasn't been tested against measurement."], "structure": {"cell": {"a": 6.278, "c": 11.706}, "sites": [["Nb", "4c", 0, 0, 0], ["Nb", "16l", 0.1683, 0.6683, 0.1359], ["Ge", "4a", 0, 0, 0.25], ["B", "8h", 0.386, 0.886, 0]], "relaxed_in": "r²SCAN", "starting_structure": "a calculated one, made by putting other elements into a structure from the Materials Project or the Crystallography Open Database and relaxing it with the learned potential PET-OMat"}, "values": {"unscreened_plasma_energy_of_free_electrons_eV": 3.11, "least_unscreened_plasma_energy_over_polarisations_eV": 3.0, "polarisation_of_plasmon_and_onset": "none, as they are those of the mean ε", "lowest_plasmon_eV": 21.3, "interband_onset_eV": null, "reflectance_percent": {"450 nm": 47, "550 nm": 52, "633 nm": 52, "650 nm": 53}, "permittivity_at_633_nm": {"ε1": 4.4, "ε2": 22}, "interband_ε2": {"0.5 eV": 43, "0.75 eV": 43, "1 eV": 41, "1.25 eV": 33, "1.5 eV": 28, "2 eV": 22, "3 eV": 17, "5 eV": 13}, "colour_CIELAB": {"L*": 77, "a*": 0, "b*": 4, "C*": 4}, "sunlight_absorbed_by_an_opaque_piece_percent": 45, "daylight_through_a_10_nm_film_percent": 21, "width_of_hyperbolic_range_eV": 0.0, "absorption_of_a_small_sphere_in_water_um2_per_um3": {"400 to 700 nm": 12, "700 to 1350 nm": 4.2}, "mean_interband_ε2_from_800_to_2500_nm": 38}, "ground_state": {"method": "r²SCAN", "program": "dft", "energy_above_hull_meV_per_atom": 0, "magnetic_order": "none"}, "notes_on_the_results": {"notes": ["The free electrons' plasma energy is 3.11 eV (3.2 across c and 3.0 along c). The mean ε₁ first rises through zero at 0.47 eV, but with an ε₂ of 52 that is too damped to count as a plasmon. The lowest zero that is sharp, or has little loss, is the plasmon at 21.30 eV.", "The mean ε₂ of the transitions between bands is already over 1 at 0.3 eV, the lowest energy that is looked at, so no onset is given. A clear window, in which it stays under 1 just above the plasmon, is looked for only where the plasmon lies under 5 eV.", "At 633 nm, depending on the polarisation, it reflects 53% across c and 51% along c, a contrast of 3 points by the unrounded values.", "The absorption of a small sphere of it in water has no strong, clear peak between 0.5 and 5 eV, but rises to 39 μm² per μm³ by 5 eV. The sphere's plasmon needs ε₁ near −3.5 and a small ε₂.", "From 4.73 eV to 4.99 eV, ε₁ is negative for one polarisation and positive for another, and that is the widest of several such stretches. But to count as hyperbolic it has to be larger in size than ε₂ in both, and no such range is 0.05 eV wide. Within that stretch it comes nearest at 4.93 eV, where ε is −0.64 + 12i across c and 0.91 + 15i along c."]}, "run_times": {"this_property": ["r²SCAN single point with independent-particle optics (16 atoms, 245 k-points, 207 bands, k·p interpolation between the k-points): 1.9 min on 4 vCPUs (AMD EPYC)."]}}